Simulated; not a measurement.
{"formula": "Bi(HSeO3)(SeO3)", "space_group": "Cc", "property": "Seebeck coefficient against doping and temperature", "of": {"carriers": "electrons"}, "method": {"name": "Boltzmann equation at a constant relaxation time, on HSE06's bands with spin–orbit coupling, as our own script fitted them to its levels and r²SCAN's", "program": "The DFT code and BoltzTraP2 26.3.1", "known_error": "In our only tests with gaps over 1 eV in r²SCAN, on three oxides and TiCoSb, whose gaps reach 2.2 eV, it fell short of all 14 measured coefficients, typically by a third. Our checks add no k-points between the lines that a note describes, so a value can occasionally be off by several times what they show, above all where many bands cross near an edge, as in a supercell."}, "notes": ["Each mass is that of one parabolic band with as many electrons and the same conductivity or Seebeck coefficient.", "While one sign of carrier conducts, the coefficient depends on how the relaxation time changes with energy, and not on its length. The second set of values has scattering in proportion to the density of states, which in doped crystals missed measurements by more, nearly always falling short, and sometimes had the wrong sign.", "The highest power factor is sought among the dopings of 10¹⁷ to 10²¹ per cm³ that give the coefficient the carriers' own sign, and leave the Fermi level within 0.5 eV of the gap.", "Doping only moves the Fermi level in the static crystal's bands, which is crude at 10²¹ per cm³. Phonon drag and polarons are left out, and whether the crystal can be so doped or so heated isn't calculated.", "The remaining notes are on the crystal's structure and ground state.", "Without spin–orbit coupling, a wide gap in r²SCAN+rVV10 of an oxide of Bi is typically within about 10% of the measured edge of absorption.", "With spin–orbit coupling a gap in r²SCAN+rVV10 is usually too narrow, so it needn't be nearer the real one than the gap without."], "caution": "Some of these results are doubtful; see the notes after them.", "structure": {"cell": {"a": 5.585, "b": 6.73, "c": 15.044, "beta": 90.17}, "sites": [["Bi", "4a", 0, 0.2058, 0], ["H", "4a", -0.0855, -0.1336, 0.7089], ["Se", "4a", 0.4789, 0.1176, 0.1334], ["Se", "4a", 0.4879, 0.2472, 0.8471], ["O", "4a", 0.2166, 0.153, 0.4047], ["O", "4a", 0.2423, 0.2562, 0.6289], ["O", "4a", 0.2517, 0.3504, 0.9012], ["O", "4a", 0.2737, 0.2976, 0.1124], ["O", "4a", 0.4689, 0.0258, 0.0249], ["O", "4a", 0.5017, 0.4244, 0.7607]], "relaxed_in": "r²SCAN+rVV10", "starting_structure": "a calculated one from the Materials Project"}, "values": {"net_doping_per_cm3": [1e+18, 1e+19, 1e+20, 1e+21], "seebeck_coefficient_microvolt_per_K": {"300 K": [-620, -421, -225, -51], "600 K": [-681, -483, -285, -91], "900 K": [-713, -514, -316, -118]}, "seebeck_coefficient_with_scattering_by_density_of_states_microvolt_per_K": {"300 K": [-608, -410, -215, -42], "600 K": [-668, -470, -271, -73], "900 K": [-694, -496, -297, -93]}, "seebeck_coefficient_by_axis_microvolt_per_K": {"best conducting": {"300 K": [-630, -432, -233, -49], "600 K": [-684, -485, -286, -90], "900 K": [-714, -515, -316, -118]}, "second": {"300 K": [-595, -397, -203, -58], "600 K": [-675, -477, -281, -95], "900 K": [-711, -512, -314, -116]}, "third": {"300 K": [null, null, null, null], "600 K": [null, null, null, null], "900 K": [null, null, null, null]}}, "conductivity_over_relaxation_time_1e18_per_ohm_m_s": {"300 K": [0.013, 0.13, 1.3, 14], "600 K": [0.013, 0.13, 1.3, 13], "900 K": [0.013, 0.13, 1.2, 11]}, "conductivity_over_relaxation_time_by_axis_1e18_per_ohm_m_s": {"best conducting": {"300 K": [0.028, 0.28, 2.9, 31], "600 K": [0.03, 0.3, 3.0, 29], "900 K": [0.028, 0.28, 2.8, 26]}, "second": {"300 K": [0.011, 0.11, 1.0, 9.6], "600 K": [0.0097, 0.097, 0.95, 9.2], "900 K": [0.009, 0.09, 0.9, 8.3]}, "third": {"300 K": [null, null, null, null], "600 K": [null, null, null, null], "900 K": [null, null, null, null]}}, "fermi_level_above_the_conduction_band_bottom_eV": {"300 K": [-0.13, -0.07, 0.0, 0.15], "600 K": [-0.3, -0.18, -0.05, 0.14], "900 K": [-0.49, -0.31, -0.12, 0.12]}, "conductivity_mass_in_electron_masses": {"300 K": [2.1, 2.1, 2.1, 2.1], "600 K": [2.1, 2.1, 2.1, 2.2], "900 K": [2.2, 2.2, 2.3, 2.5]}, "seebeck_mass_in_electron_masses": {"300 K": [2.7, 2.6, 2.6, 1.7], "600 K": [2.1, 2.1, 2.1, 1.6], "900 K": [1.8, 1.8, 1.8, 1.5]}, "highest_power_factor_over_relaxation_time_1e10_W_per_m_K2_s": {"300 K": 7.5, "600 K": 15, "900 K": 19}, "doping_at_that_power_factor_per_cm3": {"300 K": 2e+20, "600 K": 4e+20, "900 K": 5e+20}, "seebeck_coefficient_at_that_power_factor_microvolt_per_K": {"300 K": -161, "600 K": -170, "900 K": -180}, "gap_of_these_bands_eV": 4.55}, "ground_state": {"method": "r²SCAN+rVV10", "program": "dft", "energy_above_hull_meV_per_atom": 7, "magnetic_order": "none"}, "notes_on_the_results": {"notes": ["The bands are r²SCAN's, corrected by a fit to HSE06's own levels at 36 k-points. Near the edges the fit misses a point that is left out of it by about 4 meV, on average.", "The bands have a gap of 4.55 eV, against a gap of 3.69 eV in r²SCAN with spin–orbit coupling.", "The sums count the calculated bands' states within 1.2 eV of the band edges, with BoltzTraP2's limit on the Fermi function's argument (fd._FD_XMAX) set to 60. For the second set, our script finds the mean squared velocity at each energy in bins of 0.005 meV, on up to eight randomly shifted k-meshes.", "BoltzTraP2 interpolated the bands from 991 k-points that symmetry leaves distinct, and misses further points near the edges by about 1 meV. The crystal's lattice planes lie up to 15.0 Å apart, so each k-point near a band edge was put on a line of 16 across the zone, at right angles to those planes. As a check, the sums were repeated with lines of half as many, and with a Fourier series that is smoother from one line to the next, each time with other random shifts. That changes the given tables of Seebeck coefficients and conductivities by 5% or less, with a coefficient's size taken as at least 86 μV/K and at most 500. Any that it changes by over 5%, or doesn't give, is null, as is an axis's coefficient wherever its conductivity is. So is any mass or power factor that rests on one, or itself changes by over 10%, or whose best doping isn't settled. The values along an axis are null wherever it conducts under 2% as well as the best, since the fit's errors of a few meV can exceed the bands' own dispersion along it.", "The values without an axis are for grains of all orientations side by side. In so low a symmetry the axes are the conductivity's principal ones, which are found anew at each doping and temperature. It can conduct under 5% as well along the third as it does at best, so the coefficient there is of little use."]}, "run_times": {"this_property": ["r²SCAN single point (20 atoms, 32 k-points): 10 s on 4 vCPUs (AMD EPYC).", "r²SCAN single point (20 atoms, 144 k-points): 14 s on 16 vCPUs (AMD EPYC).", "r²SCAN single point with band energies (20 atoms, 32 k-points, bands at 78 k-points): 17 s on 16 vCPUs (AMD EPYC).", "r²SCAN single point with band energies, 2 runs (20 atoms, 32 k-points): 10 s (bands at 15 k-points) and 13 s (bands at 20 k-points) on 4 vCPUs (AMD EPYC).", "r²SCAN+SOC single point with band energies, 8 runs (20 atoms, 32 k-points): from 10 s (bands at 6 k-points) to 62 s (bands at 72 k-points) on 16 vCPUs, summing to 4.8 min.", "Gaussian-process model of a hybrid's correction to the bands, 3 runs: 2 to 3 s each on 4 vCPUs (Intel Xeon), summing to 7 s.", "HSE06+SOC single point with band energies, 3 runs (20 atoms, 15 k-points, light settings): from 68 s (bands at 9 k-points) to 2.5 min (bands at 12 k-points) on 32 vCPUs, summing to 5.5 min.", "r²SCAN+SOC single point with band energies, 9 runs (20 atoms, 32 k-points, bands at 81 k-points): 57 s to 3.0 min each on 16 vCPUs (Intel Xeon), summing to 17 min.", "BoltzTraP2, band interpolation and Boltzmann transport, 3 runs (20 atoms, 28 bands): from 41 s (499 irreducible k-points) to 1.9 min (991 irreducible k-points) on 4 vCPUs (AMD EPYC), summing to 4.2 min.", "Together these used 9.3 vCPU-hours."]}}